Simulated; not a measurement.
{"formula": "Ni3Au2Sn2", "space_group": "R-3m", "property": "band gap", "method": {"name": "HSE06, without phonons or spin–orbit coupling", "program": "dft", "known_error": "In our tests HSE06 closed several narrow gaps, of up to 0.3 eV, and an optical one of 0.75 eV. A zero can also be false where the real crystal has a lower symmetry."}, "values": {"band_gap_eV": 0.0, "band_gap_with_spin_orbit_eV": null}, "structure": {"cell": {"a": 4.318, "c": 20.423}, "sites": [["Ni", "3a", 0, 0, 0], ["Ni", "6c", 0, 0, 0.2643], ["Au", "6c", 0, 0, 0.1321], ["Sn", "6c", 0, 0, 0.3925]], "relaxed_in": "r²SCAN", "starting_structure": "a calculated one from the Alexandria database"}, "ground_state": {"method": "r²SCAN", "program": "dft", "energy_above_hull_meV_per_atom": 103, "band_gap_eV": 0.0, "band_gap_with_spin_orbit_eV": 0.0, "magnetic_order": "none"}, "notes_on_the_results": {"notes": ["HSE06 with spin–orbit coupling wasn't run, since so plain a metal would have no gap with it either."]}, "run_times": {"this_property": ["HSE06 single point with band energies (7 atoms, 196 k-points, bands at 6 k-points): 51 s on 16 vCPUs (Intel Xeon)."]}}